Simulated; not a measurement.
{"formula": "Li6WN4", "space_group": "P4_2/nmc", "property": "lattice thermal conductivity", "of": {"temperature_K": 300}, "method": {"name": "the phonons' Boltzmann equation with three-phonon, four-phonon and isotope scattering, and wave-like tunnelling between branches, on forces from r²SCAN", "program": "The DFT code, phono3py 4.13 and FourPhonon 1.3, with our own scripts for the force constants", "known_error": "In our test of r²SCAN near 300 K on 44 crystals that are bonded in three dimensions, it lay typically 13% above single crystals' measured values and 50% above polycrystals', and one in ten was off by a factor of 2."}, "notes": ["The crystal is taken as perfectly ordered, and any mixing of its elements on one kind of site, as in a solid solution, would usually lower the conductivity, and greatly if their masses differ widely.", "The conductivity is a mean over directions, for the perfect lattice as it is at 0 K, whether or not that survives to this temperature.", "The force constants were fitted to the forces in 62 randomly displaced supercells, with Born charges found by perturbation theory with r²SCAN.", "The strongest bonds set the cubic forces' share, which says little of a loosely held atom.", "The carriers' medians are weighted by the heat that each mode carries, and that of the free path needn't be the product of the other two. These medians follow whichever modes still carry the heat, so more scattering can raise them.", "Branches are counted from the lowest at each wavevector.", "The phonons' mesh has 441 wavevectors, and a listed mode's share of the heat is that of all its equivalent wavevectors together. The modes nearest Γ also stand for the longer waves that the mesh misses, so their shares, and those of the lowest frequencies, depend on the mesh.", "Tunnelling between branches is in the conductivity, and is left out of the shares of the heat and of the medians.", "Wavevectors q are in the reciprocal axes of the conventional cell.", "The values leave out spin–orbit coupling.", "The remaining notes are on the crystal's structure and ground state.", "The gap in r²SCAN is typically 20 to 30% too narrow, by our tests."], "structure": {"origin_choice": 2, "cell": {"a": 6.645, "c": 4.889}, "sites": [["Li", "4d", 0.25, 0.25, 0.1701], ["Li", "8f", 0.537, 0.463, 0.25], ["W", "2a", 0.75, 0.25, 0.75], ["N", "8g", 0.25, 0.5087, 0.4499]], "relaxed_in": "r²SCAN", "starting_structure": "a calculated one from the Materials Project"}, "values": {"conductivity_W_per_m_K": 9.3, "conductivity_by_axis_W_per_m_K": {"a": 9.3, "b": 9.3, "c": 9.2}, "isotopically_pure_conductivity_W_per_m_K": 9.5, "conductivity_in_100_nm_grains_W_per_m_K": 5.5, "conductivity_by_axis_within_one_100_nm_grain_W_per_m_K": {"a": 5.3, "b": 5.3, "c": 6.0}, "frequency_below_which_heat_is_carried_in_100_nm_grains_cm-1": {"50%": 95, "90%": 351}, "percent_of_heat_by_the_lowest_three_branches_in_100_nm_grains": 67, "lattice_thermal_diffusivity_mm2_per_s": 3.2, "isochoric_heat_capacity_MJ_per_m3_K": 2.92, "heat_carriers": {"median_free_path_nm": 56, "median_speed_km_per_s": 3.8, "median_lifetime_ps": 13, "percent_of_heat_capacity_that_carries_half_the_heat": 0.58}, "frequency_below_which_heat_is_carried_cm-1": {"50%": 66, "90%": 279}, "percent_of_heat_by_frequency_cm-1": {"0 to 50": 34, "50 to 100": 38, "100 to 150": 15, "150 to 200": 0, "200 to 250": 1, "250 to 300": 2, "300 to 350": 3, "350 to 400": 2, "over 400": 4}, "percent_of_heat_by_branch": {"1": 26, "2": 34, "3": 21, "4": 4, "5": 3, "6": 1, "7 to 66": 13}, "modes_that_carry_the_most_heat": [{"branch": 2, "at": "q = (1/7, 0, 0)", "equivalent_wavevectors": 4, "frequency_cm-1": 31, "speed_km_per_s": 4.3, "lifetime_ps": 150, "percent_of_heat": 9.7}, {"branch": 1, "at": "q = (1/7, 0, 1/9)", "equivalent_wavevectors": 8, "frequency_cm-1": 42, "speed_km_per_s": 3.9, "lifetime_ps": 50, "percent_of_heat": 4.8}, {"branch": 3, "at": "q = (1/7, 0, 0)", "equivalent_wavevectors": 4, "frequency_cm-1": 47, "speed_km_per_s": 6.4, "lifetime_ps": 29, "percent_of_heat": 4.2}, {"branch": 2, "at": "q = (1/7, 0, 1/9)", "equivalent_wavevectors": 8, "frequency_cm-1": 43, "speed_km_per_s": 3.9, "lifetime_ps": 38, "percent_of_heat": 3.7}, {"branch": 1, "at": "q = (1/7, 0, 0)", "equivalent_wavevectors": 4, "frequency_cm-1": 29, "speed_km_per_s": 4.0, "lifetime_ps": 58, "percent_of_heat": 3.3}, {"branch": 2, "at": "q = (1/7, 1/7, 1/9)", "equivalent_wavevectors": 8, "frequency_cm-1": 51, "speed_km_per_s": 3.8, "lifetime_ps": 39, "percent_of_heat": 3.2}, {"branch": 3, "at": "q = (1/7, 0, 1/9)", "equivalent_wavevectors": 8, "frequency_cm-1": 65, "speed_km_per_s": 5.8, "lifetime_ps": 13, "percent_of_heat": 2.8}, {"branch": 3, "at": "q = (0, 0, 1/9)", "equivalent_wavevectors": 2, "frequency_cm-1": 46, "speed_km_per_s": 5.8, "lifetime_ps": 40, "percent_of_heat": 2.6}], "heat_capacity_weighted_anharmonic_linewidth_percent_of_frequency": 1.6, "cubic_forces_at_classical_thermal_displacements_percent_of_harmonic": 17, "four_phonon_percent_of_heat_carrying_phonons_scattering": 4, "tunnelling_percent_of_conductivity": 6}, "ground_state": {"method": "r²SCAN", "program": "dft", "energy_above_hull_meV_per_atom": 0, "magnetic_order": "none"}, "notes_on_the_results": {"notes": ["The conductivity would be 4% higher without four-phonon scattering, and unchanged in the relaxation-time approximation.", "Our own correction for the longest sound waves, which phono3py's mesh samples poorly, gives 16% of the conductivity.", "The grains' walls are taken to scatter every phonon. The conductivity in grains includes 0.53 W/(m K) of tunnelling, which was calculated again with the walls' scattering added to the modes' widths. The values by axis within one grain include tunnelling.", "Tunnelling isn't calculated again for the mean values without four-phonon scattering and with one isotope of each element, but is held at 0.53 W/(m K).", "By the fitted force constants, the lowest optical mode at Γ is 140 cm⁻¹, moving the atoms mostly perpendicular to c, with 80% of its kinetic energy on W and 16% on N; and the lowest mode of the waves that double the cell, at X, is 95 cm⁻¹, moving the atoms mostly along c, with 74% of its kinetic energy on W, 16% on N and 10% on Li. A mode can be low because its atoms are heavy, so these shares needn't show which atom is held most loosely.", "A separate calculation of its harmonic spectrum, by frozen waves, found no imaginary mode at its own wavevectors."]}, "run_times": {"this_property": ["Drawing of randomly displaced supercells: 2 s on 4 vCPUs (AMD EPYC).", "r²SCAN single point, 54 runs: from 5 s (66 atoms, 2×2×2 k-mesh) to 17 s (110 atoms, 2×2×2 k-mesh) on 16 vCPUs (AMD EPYC), summing to 8.4 min.", "r²SCAN single point, 12 runs: from 9 s (66 atoms, 4 k-points) to 16 s (66 atoms, 6 k-points) on 4 vCPUs (AMD EPYC), summing to 2.6 min.", "r²SCAN DFPT permittivity and Born charges with their ground state (22 atoms, 48 k-points, further k-points of its own for the field's response): 9 s on 16 vCPUs (AMD EPYC).", "phono3py and FourPhonon, phonon Boltzmann transport with three-phonon scattering and randomly sampled four-phonon processes, after a fit of force constants to given forces (22 atoms, 441 three-phonon q-points): 4.9 min on 16 vCPUs (AMD EPYC).", "Together these used 3.8 vCPU-hours."]}}